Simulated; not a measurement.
{"formula": "CuN4O10", "space_group": "P2_1/m", "property": "band gap", "method": {"name": "HSE06, without phonons or spin–orbit coupling", "program": "dft", "known_error": "In our tests on nine magnetic oxides of copper, HSE06's gap was always wider than the measured one, by 1.4 eV on average."}, "notes": ["Excitations within a partly filled d shell can absorb light far below this gap.", "Coordinates of k are in the reciprocal axes of the conventional cell.", "The remaining notes are on the crystal's structure and ground state.", "r²SCAN binds monovalent Cu in oxides too weakly against divalent Cu and the metal, by about 0.1 eV for each Cu atom in our test against measurement. So it makes Cu₂O unstable against CuO and Cu, though the real one is stable.", "r²SCAN+rVV10 can choose the wrong magnetic order, or give one to a crystal that really has none."], "values": {"band_gap_eV": 3.41, "gap_type": "indirect, but nearly direct", "valence_top_at": "zone-boundary point k = (0.5, 0.5, −0.5)", "conduction_bottom_at": "zone-boundary point k = (0.5, 0.5, 0)", "least_direct_gap_eV": 3.42, "least_direct_gap_at": "zone-boundary point k = (0.5, 0.5, −0.5)", "sizes_of_the_largest_moments_within_atomic_spheres_μB": {"Cu": 0.76}}, "structure": {"cell": {"a": 4.627, "b": 10.982, "c": 6.886, "beta": 99.91}, "sites": [["Cu", "2a", 0, 0, 0], ["N", "2e", 0.1392, 0.25, 0.0649], ["N", "2e", 0.6593, 0.25, 0.4282], ["N", "4f", 0.4892, 0.5604, 0.2854], ["O", "2e", 0.265, 0.25, 0.9241], ["O", "2e", 0.882, 0.25, 0.5104], ["O", "4f", 0.0686, 0.1531, 0.1467], ["O", "4f", 0.2234, 0.5915, 0.2174], ["O", "4f", 0.3881, 0.5196, 0.7941], ["O", "4f", 0.3866, 0.1145, 0.5645]], "relaxed_in": "r²SCAN+rVV10", "starting_structure": "a calculated one from the Open Quantum Materials Database"}, "ground_state": {"method": "r²SCAN+rVV10", "program": "dft", "energy_above_hull_meV_per_atom": 16, "band_gap_eV": 1.66, "magnetic_order": "antiferromagnetic"}, "run_times": {"this_property": ["HSE06 single point with band energies (30 atoms, 24 k-points, bands at 5 k-points, spin-polarised): 1.7 min on 16 vCPUs (Intel Xeon)."]}}